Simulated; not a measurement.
{"formula": "Mg3InSn4", "space_group": "P4/mmm", "property": "electric field gradients and quadrupole couplings", "method": {"name": "r²SCAN", "program": "dft", "known_error": "In our tests on 74 crystals, 83 quadrupole couplings of various elements lay typically 10% from the measured ones, and within 25% four times in five, though small ones can be far off."}, "notes": ["The gradients are for atoms at rest. Vzz is the tensor's principal value of largest size. A coupling is the size of eQVzz/h, for the isotope's tabulated quadrupole moment Q (Stone, IAEA, INDC(NDS)-0833, 2021). A site's number counts its element's sites in the structure's order.", "Spin–orbit coupling is left out, which can move the gradients at and beside In and Sn. In our tests it moved some heavy elements' by next to nothing, and Bi's in Bi₂Se₃ by over half.", "The remaining notes are on the crystal's structure and ground state.", "r²SCAN puts grey tin, the reference for Sn, about 0.1 eV per atom too far below white tin, the metal (against the real difference in Mehl et al., arXiv:2010.07168). So a metal's formation energy can be about 0.1 eV too high for each Sn atom, as our fit to measured intermetallics also finds, with a wide scatter. That changes its energy above the hull only where elemental Sn is a competing phase."], "caution": "Some of these results are doubtful; see the notes after them.", "structure": {"cell": {"a": 4.721, "c": 8.755}, "sites": [["Mg", "1a", 0, 0, 0], ["Mg", "1b", 0, 0, 0.5], ["Mg", "1c", 0.5, 0.5, 0], ["In", "1d", 0.5, 0.5, 0.5], ["Sn", "4i", 0, 0.5, 0.2394]], "relaxed_in": "r²SCAN", "starting_structure": "a calculated one from the Alexandria database"}, "values": {"sites": {"Mg1": {"Vzz_1e21_V_per_m2": -0.03}, "Mg2": {"Vzz_1e21_V_per_m2": -0.27, "asymmetry": 0.0, "isotope": "25Mg", "quadrupole_coupling_size_MHz": 1.29, "highest_NQR_line_MHz": 0.386}, "Mg3": {"Vzz_1e21_V_per_m2": -0.14, "asymmetry": 0.0, "isotope": "25Mg", "quadrupole_coupling_size_MHz": 0.674, "highest_NQR_line_MHz": 0.202}, "In": {"Vzz_1e21_V_per_m2": 1.71, "asymmetry": 0.0, "Vzz_axis": "along c", "isotope": "115In", "quadrupole_coupling_size_MHz": 32.0, "highest_NQR_line_MHz": 5.33}, "Sn": {"Vzz_1e21_V_per_m2": -7.97, "asymmetry": 0.46}}}, "ground_state": {"method": "r²SCAN", "program": "dft", "energy_above_hull_meV_per_atom": 127, "magnetic_order": "none"}, "notes_on_the_results": {"notes": ["By Löwdin's projections, In's p orbital along the axis of Vzz holds 0.57 electrons, and the two across it 0.69 each on average. These counts move charge from anions to cations, so they compare only between sites with like neighbours, and to about 0.03 electron. In our tests an imbalance of under 0.2 electron followed the gradient poorly.", "At Mg1, Mg2, Mg3 and Sn, a coarser mesh of k-points may change the gradient by up to a quarter, or by 0.04 × 10²¹ V/m² where it is small.", "At Mg1 the asymmetry comes out as 0.00, and 25Mg's coupling and highest NQR line as 0.122 and 0.036 MHz. Only Vzz is given as a value, and it shows only that the gradient is near zero, since in a metal so small a one may be mostly the k-mesh's noise."]}, "run_times": {"this_property": ["r²SCAN single point with electric field gradients (8 atoms, 2,016 k-points): 11 s on 16 vCPUs (AMD EPYC).", "r²SCAN single point with electric field gradients (8 atoms, 968 k-points): 23 s on 4 vCPUs (AMD EPYC).", "r²SCAN single point (8 atoms, 486 k-points): 30 s on 4 vCPUs (AMD EPYC).", "Together these used 6.5 vCPU-minutes."]}}